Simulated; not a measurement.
{"formula": "MgFeO3", "space_group": "R-3", "property": "orbital make-up of the electronic states", "method": {"name": "r²SCAN+U (U = 2.5 eV on Fe), with Löwdin's projections of the states", "program": "our DFT code", "known_error": "In our tests on eleven compounds of Cr to Ni, VASP's U, which acts on other orbitals than our DFT code's, gave the d states 1 to 9 points more of the valence edge, in one made the lowest empty state another band's, and moved the d states' centre up by up to 0.4 eV and the anion's p down by up to 0.6 in the five where those were compared, while another choice of orbitals often changes a share by 10 to 60% of itself."}, "notes": ["Our DFT code projects the states on free atoms' orbitals, made orthogonal by Löwdin's method, and our own script averages over energy, so counts and shares are approximate.", "A shell's centre is the mean energy of the middle 80% of its filled states, over all its element's atoms, and its marks are the means around their 10% and 90% points. Its count includes its share of the bonds, so a formally empty shell has one too.", "What a shell has below the lowest energy that is counted, as in the 2s bands of N, O and F, is left out, so its count can be short.", "Energies are from the valence-band top, and states are counted down to −12 eV. A shell may have gaps between its marks, so its centre is a mean and needn't be a level. Weight in a distant band can pull a mark far out, and the centre too.", "The U lowers the filled states of the shell that it acts on and raises the empty ones, so these figures depend on its size.", "The shares of the highest filled and the lowest empty state are means over any states that are degenerate with them. Those within 0.3 eV can differ, since a flatter band nearby can outweigh that state.", "The rest of the states lies in shells that aren't named, such as most elements' outer s, or in no orbital, as between the atoms. Most metals' empty p shells aren't projected on, so their neighbours' counts and shares take in part of that weight.", "The remaining notes are on the crystal's structure and ground state.", "In our tests on oxides, the gap in r²SCAN with a U missed measured ones by 0.5 eV on average, and was about as often too wide as too narrow.", "r²SCAN+U can choose the wrong magnetic order, or give one to a crystal that really has none."], "caution": "The crystal's structure or ground state is in some doubt; see the notes after the results.", "values": {"filled_shells": {"Fe 3d": {"electrons_per_atom": 5.6, "centre_eV": -5.72, "lower_mark_eV": -7.4, "upper_mark_eV": -2.2}, "O 2p": {"electrons_per_atom": 5.1, "centre_eV": -2.84, "lower_mark_eV": -5.5, "upper_mark_eV": -0.9}}, "shares_within_0.3_eV_of_the_valence_band_top_percent": {"O 2p": 78, "Fe 3d": 19, "the rest": 3}, "shares_within_0.3_eV_of_the_conduction_band_bottom_percent": {"O 2p": 67, "Fe 3d": 28, "the rest": 5}, "shares_of_the_highest_filled_state_percent": {"O 2p": 79, "Fe 3d": 19, "the rest": 3}, "shares_of_the_lowest_empty_state_percent": {"O 2p": 65, "Fe 3d": 29, "the rest": 6}}, "structure": {"cell": {"a": 5.021, "c": 13.714}, "sites": [["Mg", "6c", 0, 0, 0.142], ["Fe", "6c", 0, 0, 0.3482], ["O", "18f", 0.0202, 0.3753, 0.921]], "relaxed_in": "r²SCAN+U (U = 2.5 eV on Fe)", "starting_structure": "a calculated one from the Open Quantum Materials Database"}, "ground_state": {"method": "r²SCAN+U", "program": "our DFT code", "energy_above_hull_meV_per_atom": 105, "magnetic_order": "antiferromagnetic"}, "notes_on_the_results": {"notes": ["The remaining notes are on the crystal's structure and ground state.", "Another structure of this formula, one from the Materials Project in space group P-1, lies 10 meV per atom below the crystal.", "In its magnetic order, a distortion shifts atoms by up to 0.07 Å, which is averaged out in the structure that is given."]}, "run_times": {"this_property": ["Our DFT code, r²SCAN+U single point with density of states (40 atoms, 7×7×7 k-mesh, 13×13×13 k-mesh for the density of states, spin-polarised): 5.0 min on 16 vCPUs (AMD EPYC)."]}}